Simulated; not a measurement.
{"formula": "La8CuSn2", "space_group": "C2/m", "property": "orbital make-up of the electronic states", "method": {"name": "r²SCAN, with Löwdin's projections of the states", "program": "our DFT code", "known_error": "In our tests on 61 crystals, our DFT code and VASP agreed within 0.05 eV on a centre and 1 point on a share nine times in ten, but another choice of orbitals often changes a share by 10 to 60% of itself, and typically moves a centre by 0.1 eV, or by 0.3 for an early metal's d and 0.7 for a metal's p."}, "notes": ["Our DFT code projects the states on free atoms' orbitals, made orthogonal by Löwdin's method, and our own script averages over energy, so counts and shares are approximate.", "A shell's centre is the mean energy of the middle 80% of its filled states, over all its element's atoms, and its marks are the means around their 10% and 90% points. Its count includes its share of the bonds, so a formally empty shell has one too.", "Energies are from the Fermi level, and states are counted down to −12 eV, or −17 for La 5d, Sn 5s and Sn 5p. A shell may have gaps between its marks, so its centre is a mean and needn't be a level. Weight in a distant band can pull a mark far out, and the centre too.", "Densities of states are of both spins, and are converged to about 5%, except beside narrow peaks and in dips. Those at the Fermi level are averaged over about 0.1 eV, so beside a steep edge they take in its tail.", "The rest of the states lies in shells that aren't named, such as most elements' outer s, or in no orbital, as between the atoms. Most metals' empty p shells aren't projected on, so their neighbours' counts and shares take in part of that weight.", "The d shell of La is wide enough to take in part of the neighbours' states, so its weight in the filled states and at the Fermi level can be too high.", "The f shell of La is empty in the free atom, so its count is mixed in from other states, and its weight in the filled states and at the Fermi level depends much on the projection.", "These states are calculated without spin–orbit coupling, which would split Sn 5p."], "values": {"filled_shells": {"La 5d": {"electrons_per_atom": 2.3, "centre_eV": -1.3, "lower_mark_eV": -3.7, "upper_mark_eV": -0.2}, "La 4f": {"electrons_per_atom": 0.1, "centre_eV": -1.0, "lower_mark_eV": -2.9, "upper_mark_eV": -0.1}, "Cu 3d": {"electrons_per_atom": 9.6, "centre_eV": -3.24, "lower_mark_eV": -3.3, "upper_mark_eV": -3.0}, "Sn 5s": {"electrons_per_atom": 1.3, "centre_eV": -7.21, "lower_mark_eV": -7.4, "upper_mark_eV": -6.8}, "Sn 5p": {"electrons_per_atom": 2.8, "centre_eV": -1.99, "lower_mark_eV": -2.6, "upper_mark_eV": -0.9}}, "states_at_the_fermi_level_per_eV_per_atom": 0.96, "mean_states_per_eV_per_atom_in_ranges_from_the_fermi_level": {"−1.5 to 0 eV": 0.92, "−0.3 to 0 eV": 0.9, "0 to 0.3 eV": 1.09, "0 to 1.5 eV": 1.57}, "shares_at_the_fermi_level_percent": {"La 5d": 76, "La 4f": 8, "Sn 5p": 4, "Cu 3d": 1, "the rest": 11}, "states_at_the_fermi_level_per_eV_per_atom_of_its_element": {"La 5d": 1.0, "La 4f": 0.11, "Cu 3d": 0.12, "Sn 5s": 0.019, "Sn 5p": 0.2}}, "structure": {"cell": {"a": 20.18, "b": 5.293, "c": 6.981, "beta": 107.91}, "sites": [["La", "4i", 0.0884, 0, 0.454], ["La", "4i", 0.1512, 0, 0.9875], ["La", "4i", 0.2821, 0, 0.7004], ["La", "4i", 0.4883, 0, 0.2088], ["Cu", "2a", 0, 0, 0], ["Sn", "4i", 0.3257, 0, 0.272]], "relaxed_in": "r²SCAN", "starting_structure": "a calculated one from the Alexandria database"}, "ground_state": {"method": "r²SCAN", "program": "our DFT code", "energy_above_hull_meV_per_atom": 32, "magnetic_order": "none"}, "notes_on_the_results": {"notes": ["Within 1.5 eV of the Fermi level the density of states, per eV and atom and averaged over about 0.1 eV, is highest (3.05) at the upper end of that range. Within 1.5 eV of the Fermi level it is lowest (0.37) at −1.40 eV."]}, "run_times": {"this_property": ["Our DFT code, r²SCAN single point with density of states (11 atoms, 294 k-points, 1,690-point k-mesh for the density of states): 2.4 min on 16 vCPUs (AMD EPYC)."]}}